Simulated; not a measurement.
{"formula": "Na2SrInF8", "space_group": "Pmmm", "property": "magnetic ground state among collinear orders", "method": {"name": "r²SCAN", "program": "dft", "known_error": "On oxides and halides that come out as metals without a U in our tests, it told rightly whether a magnet has a net moment or is an antiferromagnet in 25 of 44, and gave moments to 32 of 38 that have no magnetic order. Its competing phases and elements may have used any of our builds. Put on one zero, their energies agreed within 0.13 meV per atom in nine of ten, but about one magnetic run in fifty ended in another state."}, "notes": ["The moments are spins alone, and a site's is that within a sphere whose radius is about 0.4 of its atom's shortest bond.", "A label such as F1 counts that element's sites, in the structure's order.", "r²SCAN can give a metal moments that are too large, or that the real one lacks, and can choose the wrong order."], "caution": "Some of these results are doubtful; see the notes after them.", "values": {"magnetic_order": "ferromagnetic", "kind_of_order_is_decided_in_this_method": false, "net_moment_μB_per_formula_unit": 1.0, "magnetisation_T": 0.072, "site_moments_μB": {"F1": 0.22, "F2": 0.17, "F3": 0.06}, "spin_polarisation_at_fermi_level_percent": -100, "whole_band_gap_of_the_insulating_spin_eV": 5.8, "list_of_orders": [{"order": "parallel spins", "energy_meV_per_magnetic_atom": 0}, {"order": "spins opposed in none of the F1–F1 pairs at 2.75 Å, all of the F1–F2 pairs at 3.84 Å and none of the F1–F1 pairs at 4.03 Å", "energy_meV_per_magnetic_atom": 0.1}, {"order": "spins opposed in none of the F1–F1 pairs at 2.75 Å, all of the F1–F2 pairs at 3.84 Å and all of the F1–F1 pairs at 4.03 Å", "energy_meV_per_magnetic_atom": 2.7}]}, "structure": {"cell": {"a": 4.017, "b": 5.24, "c": 7.695}, "sites": [["Na", "2q", 0, 0, 0.2615], ["Sr", "1f", 0.5, 0.5, 0], ["In", "1h", 0.5, 0.5, 0.5], ["F", "2m", 0, 0.237, 0], ["F", "2n", 0, 0.2798, 0.5], ["F", "4v", 0.5, 0.2568, 0.2812]], "relaxed_in": "r²SCAN", "starting_structure": "a calculated one from the Alexandria database"}, "ground_state": {"method": "r²SCAN", "program": "dft", "energy_above_hull_meV_per_atom": 82}, "notes_on_the_results": {"notes": ["By their coarse meshes of k-points, the list's energies can be several meV off.", "The polarisation is averaged over about 0.1 eV, and is negative since it favours the minority spin.", "The magnetic order is undecided, since the lowest states are too close to rank with confidence. One of them has a net moment of 0.1 μB per formula unit, and the values are for another.", "This is the lowest state found from 24 collinear starts. The list's distances and energies, per magnetic atom, are from rougher runs with fewer k-points, on one structure close to the final one. With the two compared states relaxed and with the full k-points, the best other state lies within 0.1 meV per magnetic atom of it. The list leaves out further states, from +35 up. The atoms that count as magnetic here are half of the F.", "The ground state's Fermi level lies about 0.3 eV below a gap of about 5.3 eV, with 1 hole between them for every 12 atoms. It is a half-metal, with its gap in the majority spin. The crystal's carriers and moments are those of holes in its anions' p bands. A functional without exact exchange spreads such holes too far, and so can a hybrid on the same symmetric structure. A real crystal would probably trap them, on single anions or in bonds between two, and not be a magnetic metal."]}}